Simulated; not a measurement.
{"formula": "BaTiV2O8", "space_group": "P-3m1", "property": "dielectric response", "method": {"name": "r²SCAN perturbation theory, at 0 K", "program": "dft", "known_error": "In our tests against measurements, in r²SCAN, electronic permittivities under 5, in transition metals' compounds, were typically 10% off (4 crystals), and static ones from 20 to 40 were 16% off (20, mostly measured at room temperature)."}, "notes": ["The indices and the reflectance, at normal incidence, hold well below the gap and above the vibrations, and the polarisability is by Clausius and Mossotti's relation. A single permittivity is a mean over directions, and the single index and the reflectance follow from the mean electronic permittivity. The principal indices are listed lowest first, and the birefringence is their spread.", "Tensors have x along a and y in the plane of a and b, and a Born tensor is that of the atom at its site's listed position, with a row for each direction of the field. An element's sites are numbered in the structure's order.", "The listed frequencies are harmonic, at Γ and transverse, with each degenerate set given once. Stability away from Γ wasn't calculated.", "The remaining notes are on the crystal's structure and ground state.", "In our tests on thirteen oxides of pentavalent V, the gap in r²SCAN was from 13% narrower than the measured one to 30% wider, and more often wider."], "caution": "Some of these results are doubtful; see the notes after them.", "structure": {"cell": {"a": 5.505, "c": 7.115}, "sites": [["Ba", "1a", 0, 0, 0], ["Ti", "1b", 0, 0, 0.5], ["V", "2d", "1/3", "2/3", 0.2603], ["O", "2d", "1/3", "2/3", 0.029], ["O", "6i", 0.1607, 0.8393, 0.3331]], "relaxed_in": "r²SCAN", "starting_structure": "a calculated one, made by putting other elements into a structure from the Materials Project or the Crystallography Open Database and relaxing it with the learned potential PET-OMat"}, "values": {"static_permittivity": 20.1, "electronic_permittivity": 4.26, "ionic_permittivity": 15.9, "refractive_index": 2.06, "principal_refractive_indices": [1.969, 2.109, 2.109], "birefringence": 0.139, "reflectance_below_the_gap": 0.12, "electronic_polarisability_Å3_per_formula_unit": 23.2, "static_permittivity_tensor": [[24.5, 0, 0], [0, 24.5, 0], [0, 0, 11.4]], "electronic_permittivity_tensor": [[4.45, 0, 0], [0, 4.45, 0], [0, 0, 3.88]], "born_charges_e": [{"site": "Ba", "mean": 2.76, "tensor": [[2.51, 0, 0], [0, 2.51, 0], [0, 0, 3.26]]}, {"site": "Ti", "mean": 7.67, "tensor": [[8.18, 0, 0], [0, 8.18, 0], [0, 0, 6.67]]}, {"site": "V", "mean": 4.54, "tensor": [[5.04, 0, 0], [0, 5.04, 0], [0, 0, 3.56]]}, {"site": "O1", "mean": -1.58, "tensor": [[-0.92, 0, 0], [0, -0.92, 0], [0, 0, -2.91]]}, {"site": "O2", "mean": -2.73, "tensor": [[-4.26, 1.91, 1.71], [1.91, -2.05, -0.99], [1.16, -0.67, -1.87]]}], "infrared_active_frequencies_cm-1": [46, 132, 165, 234, 302, 322, 415, 429, 715, 859, 954], "permittivity_that_each_adds": [0.14, 1.5, 0.01, 11.0, 0.13, 0.02, 0.39, 0.63, 1.7, 0.35, 0.0], "other_optical_frequencies_cm-1": [15, 98, 127, 197, 222, 368, 412, 416, 718, 951, 988], "highest_polar_longitudinal_frequency_cm-1": 985}, "ground_state": {"method": "r²SCAN", "program": "dft", "energy_above_hull_meV_per_atom": 0, "magnetic_order": "none"}, "notes_on_the_results": {"notes": ["Of the 15.9 that the ions add to the mean permittivity, 11.0 comes from the vibration at 234 cm⁻¹ (kinetic energy 68% Ti and 31% O), 1.70 from that at 715 cm⁻¹ (58% O and 38% V) and 1.50 from that at 132 cm⁻¹ (65% Ba, 20% O and 16% V). The lowest vibration that adds 0.1 or more is at 46 cm⁻¹ (60% Ba, 21% O and 10% Ti), and adds 0.14. The polar vibrations' mean frequency, weighted by what each adds and taken over inverse squares, is 208 cm⁻¹.", "The lowest optical vibration's kinetic energy is 100% O, and the highest one's 90% O and 10% V.", "The lowest frequency is too near zero to tell whether the crystal would distort, since for such a vibration a real one under 20 cm⁻¹ can't be told from an imaginary one.", "The structure's symmetry forbids piezoelectricity."]}, "run_times": {"this_property": ["r²SCAN DFPT Γ-point phonons, permittivity and Born charges with their ground state (12 atoms, 100 k-points, further k-points of its own for the field's response): 25 s on 16 vCPUs (AMD EPYC)."]}}